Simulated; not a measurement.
{"formula": "KAuS5", "space_group": "Ibam", "property": "point defect", "of": {"defect": "S vacancy", "site": ["S", "16k", 0.2086, 0.1795, 0.1072]}, "method": {"name": "r²SCAN supercell at one k-point, searched from several starting structures in PBEsol, corrected for its size, and set against HSE06's band edges", "program": "VASP 6.6.1, with our DFT code for the band edges and the permittivity, our DFT code for the search for higher spins, and pydefect 0.10.1 for the correction", "known_error": "Seven anion vacancies' levels were 0.6 eV from measured ones on average; formation energies were 0.5 eV off for Schottky and Frenkel pairs, nearly all in halides, and a like calculation of neutral oxygen vacancies was 0.8 eV off."}, "notes": ["The remaining notes are on the crystal's structure and ground state.", "The gap in r²SCAN is typically 20 to 30% too narrow, by our tests."], "caution": "Some of these results are doubtful; see the notes after them.", "values": {"host_band_gap_eV": 2.62, "stable_charges": [1, 0], "further_charges_may_be_stable": true, "transition_levels": [{"charges": "+1/0", "above_valence_band_eV": 0.23, "below_conduction_band_eV": 2.38}], "formation_energy_with_fermi_level_at_valence_band_top_eV": {"+1": 0.23, "0": 0.46}, "formation_energy_with_fermi_level_in_mid_gap_eV": 0.46, "growth_for_these_energies": {"favours_the_defect": "most", "chemical_potentials_from_elements_at_0_K_eV": {"S": -0.02}, "in_equilibrium_with": ["solid KAuS₂ (structure by analogy)"]}, "opposite_growth": {"chemical_potentials_from_elements_at_0_K_eV": {"S": 0.0}, "in_equilibrium_with": ["elemental S"], "adds_to_formation_energy_eV": 0.02}, "unpaired_electrons": {"+1": 1, "0": 0}}, "structure": {"cell": {"a": 8.463, "b": 10.869, "c": 15.601}, "sites": [["K", "4a", 0, 0, 0.25], ["K", "4d", 0.5, 0, 0], ["Au", "8g", 0, 0.3633, 0.25], ["S", "8j", 0.0669, 0.161, 0], ["S", "16k", 0.2006, 0.3608, 0.1493], ["S", "16k", 0.2086, 0.1795, 0.1072]], "relaxed_in": "r²SCAN", "starting_structure": "a measured one from the Crystallography Open Database"}, "ground_state": {"method": "r²SCAN", "program": "our DFT code", "energy_above_hull_meV_per_atom": 0, "magnetic_order": "none"}, "notes_on_the_results": {"notes": ["From another starting structure this defect rearranged the whole cell, so a lower form exists, its energies are upper limits, and its levels may be wrong.", "Charges from +2 to −2 were calculated, in a supercell of 56 atoms whose images lie 10.4 Å apart. There, at one mean-value k-point, away from Γ, VASP relaxed 17 defect structures with PBEsol, and then, with r²SCAN, the best at each charge that the defect held. A relaxation stops, often at its first step in the second functional, once it is predicted to gain under 4 meV more in the first or 8 meV in the second, and that gain is counted. One that runs out of steps may have up to 50 meV left. The size correction (after Kumagai and Oba) uses a static permittivity of 5.6 to 8.1 by axis. Of three sites it is on the one that is lowest at a charge of 0, by 0.00 and 0.00 eV in PBEsol. Its other charges were started only there, and on another site its levels may differ.", "Aligned by the mean electrostatic potential, HSE06's valence-band top lies 0.36 eV below r²SCAN's, and its conduction-band bottom 0.26 eV above r²SCAN's, whose gap is 2.00 eV with the supercell's settings. These values leave out spin–orbit coupling, which narrows the ground state's gap by 0.06 eV. Unless it is said below, a deep level stays put while those edges move, so its depth changes by that edge's shift.", "At a charge of 0, its 2 nearest S (at first 2.07 Å away) move by 0.3 to 0.6 Å inwards, and two S have formed a bond of 2.13 Å. At a charge of +1, with one unpaired electron and 58% of the atoms' spin on one S and two Au, its 2 nearest S (at first 2.07 Å away) move about 0.7 Å inwards, and two S have formed a bond of 2.12 Å. At a charge of −2, one K atom nearby moves 1.0 Å towards the site, and then has 7 S at 3.13 to 3.70 Å and 1 Au at 3.61 Å, while one other K atom moves 0.9 Å towards the site.", "Where a closed shell's last filled and first empty orbitals lay close in energy and were at least partly localised, our DFT code relaxed it in r²SCAN both without spin and as a triplet. For the charge of +2, where they lay 0.23 eV apart, the triplet puts a hole into the valence band, and so isn't counted as a state of the defect; its total energy is 0.12 eV higher than the closed shell's. With the true, wider gap the defect might hold such a triplet, so the spin at +2 is unsure in r²SCAN. No state with opposed spins and no net moment was sought.", "The following capture's numbers are only for information, and aren't settled, since the energy of one of its two charges isn't. At a charge of −2 the defect can capture a hole from the valence-band top, which frees 2.08 eV. The atoms then move, by 8.6 amu^½ Å in mass-weighted distance, and give 0.41 eV to phonons, so the emission peaks at 1.68 eV. Of that relaxation, 0.08 eV is the correction for the cell's size, mostly for the ions' polarisation beyond it. The motion and its forces are only those within the cell. By the forces that set off that motion, the phonons' mean energy is 15 meV, and so the Huang–Rhys factor is 28. That makes the band 0.18 eV wide at half its height in the cold, and 0.35 eV at 300 K. The two states' parabolas cross 1.7 eV up, which is the classical barrier to capture without light. Any error in HSE06's gap passes into these energies. This capture is at the level (−1/−2), 2.08 eV above the valence-band top and 0.53 eV below the conduction-band bottom. That isn't among the levels above, since the state at a charge of −1 seems to miss being stable by 0.13 eV (which isn't settled) where it comes nearest. In that state, with one unpaired electron and 72% of the atoms' spin on two S, its 2 nearest S (at first 2.07 Å away) move by up to 0.7 Å inwards.", "This method gives each carrier all of its band edge's move from r²SCAN to HSE06, or none of it, though a carrier may really take a part. Carriers that several atoms near the defect share are given none, which may leave the calculated state too low at a charge of +2 and +1. So the energy at a charge of +2 turns on that, and isn't settled.", "At a charge of −2, but for the move of the conduction-band bottom to HSE06's, electrons are bound hardly more deeply than in the perfect crystal, if at all, and may lie on the host. So that charge isn't counted. A separate search, for the crystal's doping limits, found this defect lower at a charge of +2, though perhaps on another site. So a stable charge or a level may be missing or wrong here. Whether a charge more negative than 0 is stable isn't known, since that turns on an energy that this method can't give.", "These numbers aren't settled, and are only for information. Counted from the valence-band top, the runs put the level (0/−2) at 2.21 eV.", "The level (+1/0) lies inside r²SCAN's own valence band, and would leave the gap if it moved with that edge to HSE06's. Only the nearest neighbours are listed, so longer bonds may be left out. HSE06 often makes so wide a gap too narrow, by a few tenths of an eV or, in the widest, by over 2 eV, so levels may lie further from one edge or both than is given, and one just inside the true gap may be missed. The edges' error also passes into the formation energies of charged states, and of those with a shallow or localised carrier.", "The remark that a lower form exists rests on a run at a charge of −4, beyond the charges that were calculated here. So a further charge may be stable, but that doesn't show a lower form at any of these.", "At some charges this defect may have a lower structure than the one that is described here, on this site or another. So the values that this is likeliest to change aren't given, and the others are for the structures that were found."]}, "run_times": {"this_property": ["Our DFT code, r²SCAN single point (28 atoms, 16 k-points): 8 s on 4 vCPUs (AMD EPYC).", "Our DFT code, HSE06 single point (28 atoms, 16 k-points): 84 s on 32 vCPUs (Intel Xeon).", "Our DFT code, r²SCAN single point with band energies (28 atoms, 36 k-points, bands at 4 k-points): 13 s on 16 vCPUs (Intel Xeon).", "Our DFT code, r²SCAN DFPT Γ-point phonons, permittivity and Born charges with their ground state (28 atoms, 24 k-points, further k-points of its own for the field's response): 2.3 min on 16 vCPUs (AMD EPYC).", "pydefect, finite-size charge corrections, 19 runs: 2 to 4 s each on 4 vCPUs, summing to 52 s.", "Our DFT code, r²SCAN relaxation of a supercell's atoms, to compare its spins, 2 runs (55 atoms, 1 k-point): 2.5 min (3 steps) and 9.2 min (spin-polarised, 6 steps) on 4 vCPUs (Intel Xeon).", "Its runs, timed or not, include those on the perfect crystal, and any on an element, but not those behind its hull of competing phases."]}}